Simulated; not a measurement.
{"formula": "La2MgZn4Al3", "space_group": "P-4m2", "property": "Bader charges", "method": {"name": "r²SCAN, with Bader's analysis of the density", "program": "our DFT code", "known_error": "In our tests on over 100 crystals, our DFT code's and VASP's mean charges of an element differed by 0.01 e in the median, and by about 0.3 e at most, in perchlorates, where our DFT code's match a calculation with all the electrons."}, "notes": ["Sites are numbered by element in the order of the structure's list, and are given only where an element's atoms differ by 0.05 e or more.", "A Bader charge is not an oxidation state: in a salt it's usually smaller, and in an alloy it also counts how the atoms share the space.", "Our own script averages the atoms' charges, and gives any maximum of the density on a bond between two like atoms of a non-metal or metalloid to those atoms.", "Electrons between the atoms, as in an electride, count as an atom's unless the density has a maximum there."], "values": {"mean_charges_e": {"La": 1.41, "Mg": 1.43, "Zn": -1.37, "Al": 0.41}, "charges_of_unlike_sites_e": {"Zn1": -1.02, "Zn2": -1.0, "Zn3": -1.72, "Al1": 0.11, "Al2": 0.55}, "mean_basin_volumes_Å3": {"La": 23.9, "Mg": 7.3, "Zn": 25.1, "Al": 17.0}}, "structure": {"cell": {"a": 4.371, "c": 10.799}, "sites": [["La", "2g", 0, 0.5, 0.2627], ["Mg", "1a", 0, 0, 0], ["Zn", "1c", 0.5, 0.5, 0.5], ["Zn", "1d", 0, 0, 0.5], ["Zn", "2g", 0, 0.5, 0.8592], ["Al", "1b", 0.5, 0.5, 0], ["Al", "2g", 0, 0.5, 0.6276]], "relaxed_in": "r²SCAN", "starting_structure": "a calculated one from the Alexandria database"}, "ground_state": {"method": "r²SCAN", "program": "our DFT code", "energy_above_hull_meV_per_atom": 18, "magnetic_order": "none"}, "run_times": {"this_property": ["Our DFT code, r²SCAN single point with Bader charges (10 atoms, 432 k-points): 45 s on 4 vCPUs (AMD EPYC)."]}}